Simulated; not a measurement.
{"formula": "La5Ir19P12", "space_group": "P-62m", "property": "plasma frequency and Fermi velocity", "method": {"name": "r²SCAN", "program": "The DFT code and BoltzTraP2 26.3.1", "known_error": "In our tests on 28 metals, its plasma frequencies missed the measured ones by 13% in the median and were mostly too high, most of all in the magnets Fe and FeSn, at 1.7 and 2.6 times the measured."}, "notes": ["BoltzTraP2 interpolated the bands from 120 irreducible k-points. The sums over the Fermi surface are at 300 K, without spin–orbit coupling. The plasma frequency is Drude's, unscreened. All electrons are taken to have one mean free path λ, which isn't calculated. Correlations that make electrons heavier are left out."], "values": {"plasma_frequency_eV": 1.03, "rms_fermi_velocity_1e5_m_per_s": 1.33, "resistivity_times_mean_free_path_1e-16_ohm_m2": 66.9, "lowest_plasma_frequency_eV": 0.69, "highest_plasma_frequency_eV": 1.49, "resistivity_times_mean_free_path_along_best_axis_1e-16_ohm_m2": 32.7, "resistivity_times_mean_free_path_along_worst_axis_1e-16_ohm_m2": 141}, "structure": {"cell": {"a": 12.77, "c": 4.032}, "sites": [["La", "2c", "1/3", "2/3", 0], ["La", "3g", 0.1855, 0, 0.5], ["Ir", "1a", 0, 0, 0], ["Ir", "3f", 0.5383, 0, 0], ["Ir", "3g", 0.7131, 0, 0.5], ["Ir", "6j", 0.181, 0.8015, 0], ["Ir", "6k", 0.129, 0.4925, 0.5], ["P", "3f", 0.3625, 0, 0], ["P", "3f", 0.8177, 0, 0], ["P", "6k", 0.1707, 0.6906, 0.5]], "relaxed_in": "r²SCAN", "starting_structure": "a calculated one from the Materials Project"}, "ground_state": {"method": "r²SCAN", "program": "dft", "energy_above_hull_meV_per_atom": 42, "magnetic_order": "none"}, "notes_on_the_results": {"notes": ["The plasma frequency is 0.69 eV in the ab plane and 1.49 along c, with a root mean square of 1.03. On their own k-mesh, these sums have 0.36 states per eV and atom at the Fermi level.", "The resistivity times λ is 141 × 10⁻¹⁶ Ω m² in the ab plane and 32.7 along c, with a harmonic mean of 66.9."]}, "run_times": {"this_property": ["r²SCAN single point with band energies, 5 runs (36 atoms, 90 k-points): from 49 s (bands at 28 k-points) to 5.2 min (bands at 320 k-points) on 16 vCPUs (AMD EPYC), summing to 15 min.", "BoltzTraP2, band interpolation and Boltzmann transport, 3 runs (36 atoms, 13 bands): from 3 s (28 irreducible k-points) to 4 s (54 irreducible k-points) on 4 vCPUs, summing to 10 s.", "Together these used 4.0 vCPU-hours."]}}